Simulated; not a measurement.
{"title": "The residual resistivity of Ta2N (anti-CdI2 type) with Cl on sites of N, 12.1 for each 100 of all its sites, which is 36% of its N sites", "composition, at.%": {"Ta": 66.7, "N": 21.2, "Cl": 12.1}, "the perfect crystal": "Ta2N (anti-CdI2 type), P-3m1 (164)", "series": ["The residual resistivity of Ta2N (anti-CdI2 type) with Cl on sites of N", "The residual resistivity of Ta2N (anti-CdI2 type) with defects, about 12 for each 100 of all the crystal's sites", "The residual resistivity of nitrides with Cl on sites of N, about 12 for each 100 of all the crystal's sites"], "method": "The Kubo–Greenwood formula, summed by our own script on the levels and velocities of plane-wave PAW DFT in VASP 6.6.1, in r²SCAN, PBEsol and LDA, all on structures that PBEsol relaxed at 520 eV on 2×2×2 k-points. Each method has one self-consistent run on each cell, on 8 other inequivalent k-points, at 400 eV, with a Gaussian smearing of 0.1 eV and the PBE PAW datasets N, Cl and Ta. The runs have no spin, and no moments were tried. A periodic cell conducts perfectly by itself, so each one's conductivity, as a mean over directions, was summed with an added scattering rate η of 0.1 to 0.5 eV (a Lorentzian's half width), and fitted to 1/(ρ + aη) + cη. The result is the cells' mean ρ, and the extrapolation is our own. The atoms are at rest, so it leaves out phonons, as well as grain boundaries, surfaces, spin–orbit coupling and localisation beyond the cell.", "structures found by": "Three supercells of different shapes each had 132 Ta and 66 N sites. In each, 24 random N atoms were replaced by Cl. Each cell was shaken and relaxed on the learned potential PET-MAD, and PBEsol then relaxed its atoms and its cell. The disorder is frozen in, and wasn't annealed. We didn't calculate whether the crystal would hold so much, or would hold it in this form, so a real film may instead have other defects, clusters or a second phase.", "our tests": "We compared about 680 of our results with about 3 defects for each 100 sites, in PBEsol, with the dilute limit by another method and program, which they needn't match exactly. In hosts with ample carriers, about 530 defects with no spin gave a median of 0.99 times that limit, with four fifths between 0.78 and 1.22 times, and all between 0.3 and 2.5. Another 70 weak scatterers, whose limit is under 5 µΩ·cm, gave 0.8 to 2.3 times, and 34 that were run with spin 0.2 to 1.9. In semimetals and other hosts with few carriers, 46 gave 0.1 to 3.3 times. That leaves out the cases that we call unresolved and ten whose guests lay in another place, and no larger amount was compared. The functionals share these errors, so their spread is no bound on them.", "lab check": "This method narrowly passed its lab check on crystals. r²SCAN (or PBEsol, for three with moments) was off by a factor of 1.32 on average, where our limit for passing is 1.35, against the measured residual resistivities of 21 crystals with 2 to 26% of vacancies or solutes. It gave 0.6 to 1.3 times the measured value, but 3.5 times for one nitride whose perfect crystal is unstable. It put in the right order all ten pairs that differ only in amount, and whose measured values differ by over 20%. None had interstitials or exchanged atoms, and none was of NiAl, TiN, Ru, Mo, Rh or Ir.", "doubts": ["Some of these results are doubtful; see the notes after them."], "results": {"r²SCAN": {"the residual resistivity, in µΩ·cm": 169, "the same from each cell alone, µΩ·cm": [174, 167, 164], "the same from η of 0.2 to 0.6 eV, µΩ·cm": 168, "the same for the perfect crystal, which should give zero, µΩ·cm": 1.1, "states at the Fermi level, per eV and atom": 0.47, "the perfect crystal's states there": 0.37}, "PBEsol": {"the residual resistivity, in µΩ·cm": 158, "the same from each cell alone, µΩ·cm": [161, 158, 156], "the same from η of 0.2 to 0.6 eV, µΩ·cm": 158, "the same for the perfect crystal, which should give zero, µΩ·cm": 1.0, "states at the Fermi level, per eV and atom": 0.51, "the perfect crystal's states there": 0.37}, "LDA": {"the residual resistivity, in µΩ·cm": 157, "the same from each cell alone, µΩ·cm": [159, 156, 155], "the same from η of 0.2 to 0.6 eV, µΩ·cm": 156, "the same for the perfect crystal, which should give zero, µΩ·cm": 1.0, "states at the Fermi level, per eV and atom": 0.52, "the perfect crystal's states there": 0.38}}, "the methods' range, as % of their mean": 7, "the resistivity over the number of defects for each 100 of all the sites, µΩ·cm": {"r²SCAN": 14, "PBEsol": 13, "LDA": 13}, "each element's rough share of the states at the Fermi level within the atoms' spheres, in r²SCAN, %": {"Ta": 95, "N": 3, "Cl": 2}, "the relaxed cells, in PBEsol": {"density, g/cm³": 14.5, "the perfect crystal's density, g/cm³": 15.8, "swelling over the perfect crystal with as many sites, % by volume (unsure by 0.5 points or more)": 11.4, "the largest principal strain of any cell against the perfect crystal, at equal volumes, % (unsure by up to 2 points)": 16.0, "rms move of the atoms from their sites, Å": 0.6, "shortest and typical distance from an atom of the first element to the nearest of the second, Å": {"Cl–Cl": [2.57, 2.79], "Cl–N": [2.57, 2.95], "Cl–Ta": [2.33, 2.43], "N–N": [2.81, 3.03], "N–Ta": [1.99, 2.13], "Ta–Ta": [2.55, 2.76]}}, "the first cell": {"vectors, Å": [[5.71, -4.342, 10.727], [9.123, 10.878, 0.855], [-7.306, 8.625, 11.951]], "atoms, Å": [["N", 2.05, 18.89, 13.01], ["N", -1.9, 4.58, 17.36], ["N", -2.62, 5.44, 12.02], ["N", 2.72, 1.15, 5.49], ["N", 3.17, 0.34, 10.67], ["N", 2.53, 2.05, 17.55], ["N", 1.25, 3.75, 5.58], ["N", 1.66, 3.08, 10.54], ["N", 1.1, 4.61, 17.46], ["N", -0.97, 8.14, 12.13], ["N", 5.66, 1.26, 5.69], ["N", -2.61, 10.72, 12.24], ["N", 6.07, 0.43, 11.05], ["N", 4.68, 3.16, 11.1], ["N", 2.83, 6.37, 5.74], ["N", 2.6, 7.22, 17.74], ["N", 1.17, 8.9, 6.25], ["N", 1.26, 9.88, 17.92], ["N", -0.97, 13.47, 12.44], ["N", 8.99, 0.47, 11.14], ["N", 7.17, 3.88, 5.89], ["N", 7.64, 3.23, 11.33], ["N", 5.57, 7.22, 17.63], ["N", 4.34, 9.05, 6.05], ["N", 4.91, 8.45, 10.92], ["N", 4.17, 9.82, 18.25], ["N", 2.85, 11.56, 6.57], ["N", 3.45, 10.84, 11.21], ["N", 2.87, 12.59, 18.08], ["N", 0.59, 16.15, 12.71], ["N", 10.56, 3.28, 11.38], ["N", 8.65, 6.54, 5.99], ["N", 7.26, 9.15, 6.05], ["N", 5.87, 11.8, 6.41], ["N", 10.11, 10.11, 17.55], ["N", 4.32, 15.3, 18.04], ["N", 3.57, 16.21, 12.88], ["N", 10.28, 9.32, 6.13], ["N", 10.83, 8.66, 11.06], ["N", -0.25, 1.03, 5.5], ["N", 9.3, 11.23, 11.15], ["N", 8.56, 12.68, 18.13], ["Cl", -2.09, 4.08, 5.6], ["Cl", -1.04, 2.79, 11.59], ["Cl", -3.07, 7.25, 17.34], ["Cl", -4.16, 7.97, 12.05], ["Cl", 4.45, -2.34, 10.94], ["Cl", -0.67, 6.45, 5.71], ["Cl", 0.57, 5.34, 11.9], ["Cl", -0.43, 7.26, 17.59], ["Cl", -5.63, 10.44, 12.18], ["Cl", 4.36, 3.97, 5.61], ["Cl", 4.03, 4.54, 17.42], ["Cl", 3.42, 5.74, 11.41], ["Cl", 2.05, 8.09, 11.86], ["Cl", 1.06, 10.74, 12.43], ["Cl", 5.7, 6.3, 5.75], ["Cl", 6.33, 6.16, 11.63], ["Cl", 2.3, 13.35, 12.37], ["Cl", 9.23, 6.13, 11.57], ["Cl", 7.93, 8.65, 11.75], ["Cl", 6.65, 10.14, 17.49], ["Cl", 6.63, 11.17, 12.03], ["Cl", 5.7, 12.46, 18.08], ["Cl", 5.08, 13.56, 12.39], ["Cl", 12.06, 6.23, 11.72], ["Ta", 0.17, 0.89, 1.88], ["Ta", 1.23, 2.05, 4.22], ["Ta", -1.66, 5.59, 7.98], ["Ta", 0.39, 4.01, 9.32], ["Ta", -1.25, 4.47, 13.45], ["Ta", -0.36, 5.45, 15.94], ["Ta", -1.93, 6.03, 19.13], ["Ta", 0.22, 4.51, 20.97], ["Ta", -2.42, 7.03, 13.48], ["Ta", -1.59, 8.38, 15.74], ["Ta", 4.1, 0.43, 7.02], ["Ta", 6.2, -1.05, 9.41], ["Ta", -3.9, 9.8, 13.79], ["Ta", 4.23, 2.05, 4.15], ["Ta", 4.49, -0.34, 12.44], ["Ta", -0.14, 4.6, 4.13], ["Ta", 2.61, 2.78, 7.01], ["Ta", 4.76, 1.39, 9.6], ["Ta", 2.96, 2.17, 11.83], ["Ta", 3.59, 2.4, 14.44], ["Ta", 2.31, 3.54, 19.02], ["Ta", -1.3, 6.48, 10.59], ["Ta", 1.36, 5.34, 7.0], ["Ta", 3.35, 3.97, 9.55], ["Ta", 1.72, 4.3, 13.82], ["Ta", 2.44, 5.71, 16.01], ["Ta", 1.2, 6.15, 19.03], ["Ta", -2.41, 9.2, 10.71], ["Ta", -0.08, 7.99, 8.32], ["Ta", 1.94, 6.6, 9.42], ["Ta", 0.34, 7.17, 13.69], ["Ta", 1.32, 8.31, 16.25], ["Ta", -0.32, 9.06, 19.24], ["Ta", 1.83, 7.5, 21.57], ["Ta", -1.03, 9.84, 13.53], ["Ta", -0.06, 10.8, 16.46], ["Ta", 5.7, 2.91, 7.33], ["Ta", 7.67, 1.53, 9.83], ["Ta", -2.59, 12.46, 13.58], ["Ta", 6.01, 4.71, 3.95], ["Ta", 1.77, 3.87, 1.75], ["Ta", 2.62, 4.85, 4.16], ["Ta", 6.0, 2.15, 12.49], ["Ta", 1.27, 7.44, 4.55], ["Ta", 4.11, 5.5, 7.48], ["Ta", 6.26, 4.04, 9.86], ["Ta", 4.61, 4.52, 13.27], ["Ta", 5.56, 5.71, 15.76], ["Ta", 4.09, 6.39, 19.14], ["Ta", 0.27, 9.2, 10.54], ["Ta", 2.83, 8.0, 7.19], ["Ta", 4.92, 6.79, 9.68], ["Ta", 3.35, 7.34, 14.0], ["Ta", 4.12, 8.2, 16.51], ["Ta", 2.6, 8.9, 19.3], ["Ta", -1.1, 11.88, 11.0], ["Ta", 1.4, 10.56, 7.81], ["Ta", 3.34, 9.27, 9.79], ["Ta", 2.23, 9.99, 14.42], ["Ta", 2.94, 10.84, 16.93], ["Ta", 1.24, 11.58, 19.35], ["Ta", 3.24, 10.16, 21.9], ["Ta", 0.35, 12.59, 13.92], ["Ta", 1.49, 13.51, 16.61], ["Ta", 6.29, 6.58, 1.86], ["Ta", 7.38, 7.61, 4.52], ["Ta", 9.02, 2.13, 12.6], ["Ta", 4.15, 7.55, 4.41], ["Ta", 7.24, 5.51, 7.42], ["Ta", 9.2, 4.12, 9.92], ["Ta", 7.57, 4.59, 13.15], ["Ta", 8.47, 5.69, 15.71], ["Ta", 5.83, 8.23, 7.39], ["Ta", 7.91, 6.8, 9.6], ["Ta", 6.11, 7.45, 13.86], ["Ta", 7.1, 8.21, 16.18], ["Ta", 5.59, 8.86, 19.35], ["Ta", 1.87, 11.79, 10.3], ["Ta", 4.41, 10.66, 7.6], ["Ta", 6.38, 9.36, 9.76], ["Ta", 4.61, 9.75, 12.53], ["Ta", 5.34, 10.42, 15.25], ["Ta", 4.07, 11.53, 19.64], ["Ta", 0.4, 14.57, 11.15], ["Ta", 2.88, 13.28, 7.94], ["Ta", 4.88, 11.86, 10.1], ["Ta", 3.5, 12.43, 14.39], ["Ta", 4.3, 13.67, 16.56], ["Ta", 10.06, 5.63, 7.4], ["Ta", 4.84, 12.75, 22.04], ["Ta", 1.99, 15.23, 14.12], ["Ta", 2.92, 16.23, 16.68], ["Ta", 7.88, 9.14, 2.3], ["Ta", 8.8, 10.24, 4.88], ["Ta", 10.59, 4.71, 13.1], ["Ta", 5.79, 10.17, 4.88], ["Ta", 8.71, 8.25, 7.36], ["Ta", 10.82, 7.0, 9.75], ["Ta", 9.12, 7.45, 13.75], ["Ta", 10.02, 8.42, 16.12], ["Ta", 7.38, 10.86, 7.53], ["Ta", 9.38, 9.55, 9.8], ["Ta", 7.96, 10.04, 14.04], ["Ta", 8.67, 11.19, 16.54], ["Ta", 7.29, 11.75, 19.82], ["Ta", 3.51, 14.43, 10.27], ["Ta", 5.76, 13.36, 7.97], ["Ta", 7.92, 12.07, 9.95], ["Ta", 6.55, 12.63, 14.3], ["Ta", 7.33, 13.84, 16.7], ["Ta", 5.66, 14.42, 19.52], ["Ta", 2.15, 17.11, 11.63], ["Ta", 4.44, 15.98, 8.33], ["Ta", 6.54, 14.5, 10.35], ["Ta", 4.99, 15.34, 14.18], ["Ta", -3.32, 5.39, 15.78], ["Ta", 11.56, 8.3, 7.54], ["Ta", 6.54, 15.32, 21.94], ["Ta", 3.39, 17.81, 14.39], ["Ta", 2.51, -0.51, 3.92], ["Ta", 11.93, 7.83, 13.67], ["Ta", 7.37, 12.84, 5.18], ["Ta", 1.19, 0.09, 6.72], ["Ta", 3.2, -1.21, 9.08], ["Ta", 10.62, 10.31, 12.33], ["Ta", 2.2, -0.06, 14.18], ["Ta", -0.28, 2.73, 6.91], ["Ta", 1.77, 1.35, 9.24], ["Ta", 0.39, 1.85, 13.57], ["Ta", 1.17, 2.87, 16.2], ["Ta", -0.55, 3.48, 18.67], ["Ta", -4.05, 5.95, 10.35]]}, "notes_on_the_results": {"doubts": ["In the relaxation up to 79% of a cell's atoms on sites moved by over 0.6 Å, so the lattice has partly rebuilt itself, and the name says only how it began.", "A cell changed its shape by 16%, which a film's surroundings might not allow.", "A relaxation stopped early, with forces of up to 0.33 eV/Å and pressures of up to 0.3 GPa."]}, "run_times": ["relaxations with the learned potential PET-MAD, and not DFT, 4 runs (198 atoms): 35 to 252 s each on 4 vCPUs (AMD EPYC, Intel Xeon).", "PBEsol relaxation, in VASP, 13 runs (198 atoms): 2,072 to 8,550 s each on 32 vCPUs (AMD EPYC, Intel Xeon).", "r²SCAN single point with optical matrix elements, in VASP, 6 runs (198 atoms): 1,182 to 2,761 s each on 32 vCPUs (AMD EPYC, Intel Xeon).", "PBEsol single point with optical matrix elements, in VASP, 6 runs (198 atoms): 949 to 2,342 s each on 32 vCPUs (AMD EPYC, Intel Xeon).", "LDA single point with optical matrix elements, in VASP, 6 runs (198 atoms): 1,019 to 2,541 s each on 32 vCPUs (AMD EPYC, Intel Xeon)."]}